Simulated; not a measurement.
{"formula": "YCuIn", "space_group": "P-62m", "property": "shifts of the vibrations at Γ with pressure", "method": {"name": "harmonic modes at Γ, from force constants by perturbation theory in r²SCAN, in cells with 2% less and more volume, with the shape and atoms relaxed", "program": "The DFT code, with our own scripts for the modes and their slopes", "known_error": "In our only test on a metal, Sb, the slope was nearly twice the measured one, while in 14 insulators without moments, half of 62 measured slopes, all under 10 cm⁻¹ per GPa, were met within 0.4."}, "notes": ["A Grüneisen parameter is −d ln ν/d ln V, and a slope is that times the frequency over the bulk modulus, both at zero pressure and 0 K.", "In our tests, two codes' Grüneisen parameters differed by up to 0.15 for lines above 170 cm⁻¹, and mostly by up to 0.4 for those from 90 to 150, and none under 90 was compared. For a line near 90 cm⁻¹ that pressure softens fast, they were −5.9 and −4.4.", "In our tests on 20 non-magnetic metals in r²SCAN, 1.5 times the k-points along each axis changed the highest line's Grüneisen parameter by 3% or less in 18, and by 10 and 14% in the other two.", "The k-points can move a metal's low modes far: in our tests a denser mesh raised one by half in one metal, and made a large imaginary one real in another."], "caution": "Some of these results are doubtful; see the notes after them.", "structure": {"cell": {"a": 7.488, "c": 3.878}, "sites": [["Y", "3f", 0.4096, 0, 0], ["Cu", "1a", 0, 0, 0], ["Cu", "2d", "1/3", "2/3", 0.5], ["In", "3g", 0.7449, 0, 0.5]], "relaxed_in": "r²SCAN", "starting_structure": "a calculated one from the Materials Project"}, "values": {"highest_mode_slope_cm-1_per_GPa": 4.7, "highest_mode_gruneisen_parameter": 2.23, "least_gruneisen_parameter_of_modes_from_50_cm-1": 1.4, "modes": [{"frequency_cm-1": 86, "symmetry": "A2′", "allowed_in": "neither Raman nor infrared", "gruneisen_parameter": 1.8, "slope_cm-1_per_GPa": 1.9, "kinetic_energy_and_motion": "In 75%, Y 25%"}, {"frequency_cm-1": 101, "symmetry": "E′", "allowed_in": "Raman and infrared", "gruneisen_parameter": 1.4, "slope_cm-1_per_GPa": 1.7, "kinetic_energy_and_motion": "In 43%, Cu 34%, Y 23%"}, {"frequency_cm-1": 102, "symmetry": "A1′", "allowed_in": "Raman", "gruneisen_parameter": 1.8, "slope_cm-1_per_GPa": 2.2, "kinetic_energy_and_motion": "Y 51%, In 49%"}, {"frequency_cm-1": 103, "symmetry": "E″", "allowed_in": "Raman", "gruneisen_parameter": 2.0, "slope_cm-1_per_GPa": 2.5, "kinetic_energy_and_motion": "In 84%, Y 16%"}, {"frequency_cm-1": 113, "symmetry": "E′", "allowed_in": "Raman and infrared", "gruneisen_parameter": 1.5, "slope_cm-1_per_GPa": 2.0, "kinetic_energy_and_motion": "In 47%, Y 31%, Cu 23%"}, {"frequency_cm-1": 113, "symmetry": "A2″", "allowed_in": "infrared", "gruneisen_parameter": 1.4, "slope_cm-1_per_GPa": 2.0, "kinetic_energy_and_motion": "Cu 63%, In 28%"}, {"frequency_cm-1": 123, "symmetry": "A1″", "allowed_in": "neither Raman nor infrared", "gruneisen_parameter": 1.9, "slope_cm-1_per_GPa": 2.8, "kinetic_energy_and_motion": "Cu 100%"}, {"frequency_cm-1": 126, "symmetry": "E″", "allowed_in": "Raman", "gruneisen_parameter": 1.8, "slope_cm-1_per_GPa": 2.7, "kinetic_energy_and_motion": "Y 84%, In 16%"}, {"frequency_cm-1": 146, "symmetry": "E′", "allowed_in": "Raman and infrared", "gruneisen_parameter": 2.0, "slope_cm-1_per_GPa": 3.5, "kinetic_energy_and_motion": "Cu 74%, In 15%"}, {"frequency_cm-1": 152, "symmetry": "E′", "allowed_in": "Raman and infrared", "gruneisen_parameter": 1.9, "slope_cm-1_per_GPa": 3.6, "kinetic_energy_and_motion": "Cu 66%, Y 34%"}, {"frequency_cm-1": 153, "symmetry": "A2″", "allowed_in": "infrared", "gruneisen_parameter": 2.1, "slope_cm-1_per_GPa": 3.9, "kinetic_energy_and_motion": "Y 50%, Cu 49%"}, {"frequency_cm-1": 158, "symmetry": "E′", "allowed_in": "Raman and infrared", "gruneisen_parameter": 2.2, "slope_cm-1_per_GPa": 4.1, "kinetic_energy_and_motion": "Cu 66%, In 27%"}, {"frequency_cm-1": 167, "symmetry": "A2′", "allowed_in": "neither Raman nor infrared", "gruneisen_parameter": 1.8, "slope_cm-1_per_GPa": 3.6, "kinetic_energy_and_motion": "Y 75%, In 25%"}, {"frequency_cm-1": 168, "symmetry": "A1′", "allowed_in": "Raman", "gruneisen_parameter": 1.8, "slope_cm-1_per_GPa": 3.7, "kinetic_energy_and_motion": "In 51%, Y 49%"}, {"frequency_cm-1": 172, "symmetry": "E′", "allowed_in": "Raman and infrared", "gruneisen_parameter": 1.83, "slope_cm-1_per_GPa": 3.8, "kinetic_energy_and_motion": "Y 62%, In 24%"}, {"frequency_cm-1": 174, "symmetry": "A2″", "allowed_in": "infrared", "gruneisen_parameter": 2.23, "slope_cm-1_per_GPa": 4.7, "kinetic_energy_and_motion": "Cu 64%, In 28%"}], "bulk_modulus_GPa": 83, "percent_change_of_axes_for_1_percent_of_volume": {"a": 0.31, "c": 0.39}}, "ground_state": {"method": "r²SCAN", "program": "dft", "energy_above_hull_meV_per_atom": 0, "magnetic_order": "none"}, "notes_on_the_results": {"notes": ["If it's really a metal, free electrons largely hide the infrared lines.", "A separate calculation of its harmonic spectrum, by frozen waves, found no imaginary mode at its own wavevectors."]}, "run_times": {"this_property": ["r²SCAN relaxation in a fixed cell, 7 runs (9 atoms, 637 k-points): from 9 s (1 step) to 23 s (2 steps) on 16 vCPUs (Intel Xeon), summing to 1.9 min.", "r²SCAN DFPT Γ-point phonons with their ground state, 3 runs (9 atoms, 637 k-points): 21 to 28 min each on 16 vCPUs (Intel Xeon), summing to 75 min.", "Together these used 21 vCPU-hours."]}}